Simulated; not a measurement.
{"formula": "K3Bi3NpS8", "space_group": "R-3m", "property": "orbital make-up of the electronic states", "method": {"name": "r²SCAN+rVV10, with Löwdin's projections of the states", "program": "our DFT code", "known_error": "In our tests on 61 crystals, our DFT code and VASP agreed within 0.05 eV on a centre and 1 point on a share nine times in ten, but another choice of orbitals often changes a share by 10 to 60% of itself, and typically moves a centre by 0.1 eV, or by 0.3 for an early metal's d and 0.7 for a metal's p."}, "notes": ["Our DFT code projects the states on free atoms' orbitals, made orthogonal by Löwdin's method, and our own script averages over energy, so counts and shares are approximate.", "A shell's centre is the mean energy of the middle 80% of its filled states, over all its element's atoms, and its marks are the means around their 10% and 90% points. Its count includes its share of the bonds, so a formally empty shell has one too.", "Energies are from the valence-band top, and states are counted down to −12 eV, or −17 for K 3p, Bi 6s, Bi 6p, Np 6d and S 3p. A shell may have gaps between its marks, so its centre is a mean and needn't be a level. Weight in a distant band can pull a mark far out, and the centre too.", "In reality the 5f states of Np are much changed by spin–orbit coupling and by correlation, which are left out, so their figures are only a rough guide.", "The shares of the highest filled and the lowest empty state are means over any states that are degenerate with them. Those within 0.3 eV can differ, since a flatter band nearby can outweigh that state.", "The rest of the states lies in shells that aren't named, such as most elements' outer s, or in no orbital, as between the atoms. Most metals' empty p shells aren't projected on, so their neighbours' counts and shares take in part of that weight.", "The d shell of Np is wide enough to take in part of the neighbours' states, so its weight in the filled states can be too high.", "These states are calculated without spin–orbit coupling, which would split Bi 6p.", "The remaining notes are on the crystal's structure and ground state.", "A partly filled 5f shell has several states in r²SCAN, and a calculation can end in one that is up to 0.1 eV per atom above the lowest, with another gap and another ranking of the magnetic orders.", "The ground state's moments on neptunium are the spins alone, without the orbital moments that spin–orbit coupling brings. The real moments on neptunium, and their order, may be quite different, or they may vanish.", "r²SCAN puts the filled 5f levels of neptunium too high and the empty ones too low, so the real gap may be much wider than r²SCAN's.", "With spin–orbit coupling a gap in r²SCAN+rVV10 is usually too narrow, so it needn't be nearer the real one than the gap without.", "r²SCAN+rVV10 can choose the wrong magnetic order, or give one to a crystal that really has none."], "caution": "The crystal's structure or ground state is in some doubt; see the notes after the results.", "structure": {"cell": {"a": 8.14, "c": 22.256}, "sites": [["K", "9d", 0.5, 0, 0.5], ["Bi", "9e", 0.5, 0, 0], ["Np", "3a", 0, 0, 0], ["S", "6c", 0, 0, 0.2622], ["S", "18h", 0.1599, 0.8401, 0.0675]], "relaxed_in": "r²SCAN+rVV10", "starting_structure": "a calculated one from the Alexandria database"}, "values": {"filled_shells": {"K 3p": {"electrons_per_atom": 6.0, "centre_eV": -13.44, "lower_mark_eV": -13.6, "upper_mark_eV": -13.1}, "Bi 6s": {"electrons_per_atom": 2.0, "centre_eV": -9.87, "lower_mark_eV": -13.3, "upper_mark_eV": -2.5}, "Bi 6p": {"electrons_per_atom": 2.1, "centre_eV": null, "lower_mark_eV": null, "upper_mark_eV": -2.5}, "Np 6d": {"electrons_per_atom": 2.3, "centre_eV": null, "lower_mark_eV": null, "upper_mark_eV": -1.3}, "Np 5f": {"electrons_per_atom": 3.9, "centre_eV": -0.71, "lower_mark_eV": -1.8, "upper_mark_eV": -0.2}, "S 3p": {"electrons_per_atom": 4.8, "centre_eV": -2.13, "lower_mark_eV": -4.0, "upper_mark_eV": -1.0}}, "shares_within_0.3_eV_of_the_valence_band_top_percent": {"Np 5f": 60, "S 3p": 33, "Bi 6s": 4, "Bi 6p": 1, "Np 6d": 1, "the rest": 1}, "shares_within_0.3_eV_of_the_conduction_band_bottom_percent": {"Np 5f": 81, "S 3p": 13, "Bi 6p": 2, "the rest": 3}, "shares_of_the_highest_filled_state_percent": {"S 3p": 47, "Np 5f": 46, "Bi 6s": 5, "the rest": 2}, "shares_of_the_lowest_empty_state_percent": {"Np 5f": 80, "S 3p": 15, "Bi 6p": 1, "the rest": 4}}, "ground_state": {"method": "r²SCAN+rVV10", "program": "our DFT code", "energy_above_hull_meV_per_atom": 2, "magnetic_order": "antiferromagnetic"}, "notes_on_the_results": {"notes": ["Part of Bi 6p lies far down, among the s bands, which pull its lower mark down to −11.9 eV, and can pull its centre too, which comes out at −4.34 eV, so neither is given as a value.", "Part of Np 6d lies far down, among the s bands, which pull its lower mark down to −12.4 eV, and can pull its centre too, which comes out at −4.48 eV, so neither is given as a value.", "The highest energy at which K 3p holds most of the states is −13.12 eV, with no empty range between that and the next filled states.", "The remaining notes are on the crystal's structure and ground state.", "The ground state's band edges weren't searched for again with spin–orbit coupling, so its gap with that may be too wide."]}, "run_times": {"this_property": ["Our DFT code, r²SCAN+rVV10 single point with density of states (30 atoms, 64 k-points, 13×13×13 k-mesh for the density of states, spin-polarised): 20 min on 16 vCPUs (Intel Xeon)."]}}